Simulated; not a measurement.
{"formula": "CeO2", "space_group": "Fm-3m", "property": "the elastic constants, and the bulk, shear and Young's moduli", "method": {"name": "small strains, starting from the crystal as relaxed in BLYP", "program": "our DFT code", "run_in": "BLYP", "as_run": ["Our DFT code strained the relaxed crystal, in BLYP."], "in_general": "The cell is strained slightly along each independent direction, its atoms are relaxed, and the elastic constants are read from the stresses, in the ground state's own method and magnetic order. The moduli are Hill's means for a dense polycrystal at 0 K. They say how a perfect crystal gives at first, and nothing of when it yields or breaks. Our DFT code, VASP or ABINIT gives the forces and stresses, and our own scripts fit the constants to them. Outside our DFT code they also relax the atoms, and they correct VASP's stress for its cutoff."}, "notes": ["Our DFT code strained the relaxed crystal, in BLYP."], "structure": {"cell": {"a": 5.536}, "sites": [["Ce", "4a", 0, 0, 0], ["O", "8c", 0.25, 0.25, 0.25]], "relaxed_in": "BLYP", "starting_structure": "a measured one from the Crystallography Open Database"}, "values": {"bulk_modulus_in_GPa": 161, "shear_modulus_in_GPa": 65, "Young's_modulus_in_GPa": 172}, "notes_on_the_results": {"notes": ["Elastic constants in GPa (atoms relaxed under strains of about 1%): C₁₁ = 312, C₁₂ = 85.1, C₄₄ = 44.0.", "A polycrystal, by Hill's mean: bulk modulus 161 GPa, shear modulus 65.0 GPa, Young's modulus 172 GPa, Poisson's ratio 0.32."]}, "run_times": {"this_calculation": ["Our DFT code, BLYP relaxation in a fixed cell for the elastic constants, 2 runs (3 atoms, 432 k-points): 3 s (3 steps) and 5 s (2 steps) on 4 vCPUs (Intel Xeon)."]}}